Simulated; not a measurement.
{"formula": "Sc2RhAu", "space_group": "P4/mmm", "property": "plasma frequency and Fermi velocity", "method": {"name": "r²SCAN", "program": "The DFT code and BoltzTraP2 26.3.1", "known_error": "In our tests on 28 metals, its plasma frequencies missed the measured ones by 13% in the median and were mostly too high, most of all in the magnets Fe and FeSn, at 1.7 and 2.6 times the measured."}, "notes": ["BoltzTraP2 interpolated the bands from 3150 irreducible k-points. The sums over the Fermi surface are at 300 K, without spin–orbit coupling. The plasma frequency is Drude's, unscreened. All electrons are taken to have one mean free path λ, which isn't calculated. Correlations that make electrons heavier are left out."], "structure": {"cell": {"a": 3.251, "c": 6.805}, "sites": [["Sc", "2g", 0, 0, 0.2357], ["Rh", "1c", 0.5, 0.5, 0], ["Au", "1d", 0.5, 0.5, 0.5]], "relaxed_in": "r²SCAN", "starting_structure": "a calculated one from the Alexandria database"}, "values": {"plasma_frequency_eV": 6.05, "rms_fermi_velocity_1e5_m_per_s": 6.58, "resistivity_times_mean_free_path_1e-16_ohm_m2": 9.33, "lowest_plasma_frequency_eV": 5.69, "highest_plasma_frequency_eV": 6.71, "resistivity_times_mean_free_path_along_best_axis_1e-16_ohm_m2": 8.1, "resistivity_times_mean_free_path_along_worst_axis_1e-16_ohm_m2": 10.1}, "ground_state": {"method": "r²SCAN", "program": "dft", "energy_above_hull_meV_per_atom": 27, "magnetic_order": "none"}, "notes_on_the_results": {"notes": ["The plasma frequency is 5.69 eV in the ab plane and 6.71 along c, with a root mean square of 6.05. On their own k-mesh, these sums have 0.58 states per eV and atom at the Fermi level.", "The resistivity times λ is 10.1 × 10⁻¹⁶ Ω m² in the ab plane and 8.10 along c, with a harmonic mean of 9.33.", "The remaining notes are on the crystal's structure and ground state.", "The crystal's relaxation began in space group Pmmm with 4 atoms in the primitive cell, and ended within 0.03 Å of the higher symmetry of space group P4/mmm."]}, "run_times": {"this_property": ["r²SCAN single point with band energies, 5 runs (4 atoms, 600 k-points): from 11 s (bands at 183 k-points) to 17 s (bands at 320 k-points) on 4 vCPUs (AMD EPYC), summing to 68 s.", "r²SCAN single point with band energies, 3 runs (4 atoms, 600 k-points): from 8 s (bands at 1,200 k-points) to 10 s (bands at 1,575 k-points) on 16 vCPUs (AMD EPYC), summing to 27 s.", "BoltzTraP2, band interpolation and Boltzmann transport, 4 runs (4 atoms, 4 bands): from 15 s (452 irreducible k-points) to 1.7 min (3,150 irreducible k-points) on 4 vCPUs (AMD EPYC), summing to 2.6 min.", "Together these used 22 vCPU-minutes."]}}